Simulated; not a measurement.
{"formula": "Hf3Al4C6", "space_group": "R-3m", "property": "electric field gradients and quadrupole couplings", "method": {"name": "r²SCAN", "program": "dft", "known_error": "In our tests on 74 crystals, 83 quadrupole couplings of various elements lay typically 10% from the measured ones, and within 25% four times in five, though small ones can be far off."}, "notes": ["The gradients are for atoms at rest. Vzz is the tensor's principal value of largest size. A coupling is the size of eQVzz/h, for the isotope's tabulated quadrupole moment Q (Stone, IAEA, INDC(NDS)-0833, 2021). A site's number counts its element's sites in the structure's order.", "Spin–orbit coupling is left out, which can move the gradients at and beside Hf. In our tests it moved some heavy elements' by next to nothing, and Bi's in Bi₂Se₃ by over half."], "structure": {"cell": {"a": 3.312, "c": 48.865}, "sites": [["Hf", "3a", 0, 0, 0], ["Hf", "6c", 0, 0, 0.3879], ["Al", "6c", 0, 0, 0.1478], ["Al", "6c", 0, 0, 0.2319], ["C", "6c", 0, 0, 0.0827], ["C", "6c", 0, 0, 0.1923], ["C", "6c", 0, 0, 0.3059]], "relaxed_in": "r²SCAN", "starting_structure": "a calculated one from the Materials Project"}, "values": {"sites": {"Hf1": {"Vzz_1e21_V_per_m2": -1.0, "asymmetry": 0.0, "isotope": "177Hf", "quadrupole_coupling_size_MHz": 81.8, "highest_NQR_line_MHz": 17.5}, "Hf2": {"Vzz_1e21_V_per_m2": 1.03, "asymmetry": 0.0, "isotope": "177Hf", "quadrupole_coupling_size_MHz": 83.8, "highest_NQR_line_MHz": 18.0}, "Al1": {"Vzz_1e21_V_per_m2": 4.94, "asymmetry": 0.0, "Vzz_axis": "along c (towards a neighbouring C)", "isotope": "27Al", "quadrupole_coupling_size_MHz": 17.5, "highest_NQR_line_MHz": 5.25}, "Al2": {"Vzz_1e21_V_per_m2": -3.3, "asymmetry": 0.0, "Vzz_axis": "along c (towards a neighbouring C)", "isotope": "27Al", "quadrupole_coupling_size_MHz": 11.7, "highest_NQR_line_MHz": 3.51}, "C1": {"Vzz_1e21_V_per_m2": -0.35, "asymmetry": 0.0}, "C2": {"Vzz_1e21_V_per_m2": 1.22, "asymmetry": 0.0}, "C3": {"Vzz_1e21_V_per_m2": -0.04, "asymmetry": 0.0}}}, "ground_state": {"method": "r²SCAN", "program": "dft", "energy_above_hull_meV_per_atom": 20, "magnetic_order": "none"}, "notes_on_the_results": {"notes": ["By Löwdin's projections, Al1's p orbital along the axis of Vzz holds 0.45 electrons, and the two across it 0.53 each on average; Al2's p orbital along the axis of Vzz holds 0.59 electrons, and the two across it 0.50 each on average. These counts move charge from anions to cations, so they compare only between sites with like neighbours, and to about 0.03 electron. In our tests an imbalance of under 0.2 electron followed the gradient poorly.", "At Hf1, Hf2, C1, C2 and C3, a coarser mesh of k-points may change the gradient by up to a quarter, or by 0.04 × 10²¹ V/m² where it is small."]}, "run_times": {"this_property": ["r²SCAN single point with electric field gradients (13 atoms, 1,323 k-points): 9 s on 16 vCPUs (AMD EPYC).", "r²SCAN single point with electric field gradients (13 atoms, 625 k-points): 22 s on 4 vCPUs (AMD EPYC).", "r²SCAN single point (13 atoms, 625 k-points): 30 s on 4 vCPUs (AMD EPYC).", "Together these used 5.9 vCPU-minutes."]}}